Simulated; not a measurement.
{"formula": "C15H9BrN2O3S", "space_group": "P-1", "property": "orbital make-up of the electronic states", "method": {"name": "r²SCAN+rVV10, with Löwdin's projections of the states", "program": "our DFT code", "known_error": "In our tests on 61 crystals, our DFT code and VASP agreed within 0.05 eV on a centre and 1 point on a share nine times in ten, but another choice of orbitals often changes a share by 10 to 60% of itself, and typically moves a centre by 0.1 eV, or by 0.3 for an early metal's d and 0.7 for a metal's p."}, "notes": ["Our DFT code projects the states on free atoms' orbitals, made orthogonal by Löwdin's method, and our own script averages over energy, so counts and shares are approximate.", "A shell's centre is the mean energy of the middle 80% of its filled states, over all its element's atoms, and its marks are the means around their 10% and 90% points. Its count includes its share of the bonds, so a formally empty shell has one too.", "What a shell has below the lowest energy that is counted, as in the 2s bands of N, O and F, is left out, so its count can be short.", "Energies are from the valence-band top, and states are counted down to −12 eV. A shell may have gaps between its marks, so its centre is a mean and needn't be a level. Weight in a distant band can pull a mark far out, and the centre too.", "The shares of the highest filled and the lowest empty state are means over any states that are degenerate with them. Those within 0.3 eV can differ, since a flatter band nearby can outweigh that state.", "The rest of the states lies in shells that aren't named, such as most elements' outer s, or in no orbital, as between the atoms.", "These states are calculated without spin–orbit coupling, which would split Br 4p.", "The remaining notes are on the crystal's structure and ground state.", "In a crystal of molecules, the gap in r²SCAN+rVV10 was typically 35 to 45% narrower than by G₀W₀ in our tests."], "caution": "The crystal's structure or ground state is in some doubt; see the notes after the results.", "values": {"filled_shells": {"C 2p": {"electrons_per_atom": 2.7, "centre_eV": -4.85, "lower_mark_eV": -9.3, "upper_mark_eV": -1.0}, "H 1s": {"electrons_per_atom": 0.7, "centre_eV": -5.6, "lower_mark_eV": -9.5, "upper_mark_eV": -3.2}, "O 2p": {"electrons_per_atom": 4.4, "centre_eV": -3.59, "lower_mark_eV": -8.1, "upper_mark_eV": -1.1}, "N 2p": {"electrons_per_atom": 2.7, "centre_eV": -5.37, "lower_mark_eV": -8.7, "upper_mark_eV": -1.3}, "S 3p": {"electrons_per_atom": 3.8, "centre_eV": -3.35, "lower_mark_eV": -7.4, "upper_mark_eV": -0.5}, "Br 4p": {"electrons_per_atom": 5.0, "centre_eV": -2.16, "lower_mark_eV": -5.3, "upper_mark_eV": -0.7}}, "shares_within_0.3_eV_of_the_valence_band_top_percent": {"C 2p": 65, "S 3p": 26, "N 2p": 7, "O 2p": 1, "the rest": 1}, "shares_within_0.3_eV_of_the_conduction_band_bottom_percent": {"O 2p": 36, "C 2p": 34, "N 2p": 23, "S 3p": 2, "Br 4p": 2, "H 1s": 1, "the rest": 3}, "shares_of_the_highest_filled_state_percent": {"C 2p": 64, "S 3p": 27, "N 2p": 6, "O 2p": 1, "Br 4p": 1, "the rest": 1}, "shares_of_the_lowest_empty_state_percent": {"O 2p": 39, "C 2p": 31, "N 2p": 24, "Br 4p": 1, "S 3p": 1, "H 1s": 1, "the rest": 3}}, "structure": {"cell": {"a": 5.522, "b": 7.122, "c": 17.891, "alpha": 100.07, "beta": 91.55, "gamma": 99.61}, "sites": [["C", "2i", 0.0919, 0.0654, 0.2005], ["C", "2i", -0.0221, 0.2287, 0.9304], ["C", "2i", 0.1196, 0.206, 0.2743], ["C", "2i", 0.0474, 0.7912, 0.5929], ["C", "2i", 0.0383, 0.3184, 0.6727], ["C", "2i", 0.1007, 0.7694, 0.4578], ["C", "2i", 0.1496, 0.7678, 0.3816], ["C", "2i", 0.1923, 0.773, 0.1283], ["C", "2i", 0.0918, 0.8442, 0.676], ["C", "2i", 0.1334, 0.3141, 0.5209], ["C", "2i", 0.0749, 0.9333, 0.8597], ["C", "2i", 0.2278, 0.9162, 0.1929], ["C", "2i", 0.1124, 0.0796, 0.9239], ["C", "2i", 0.2697, 0.4025, 0.6524], ["C", "2i", 0.3192, 0.4016, 0.5771], ["H", "2i", 0.117, 0.3544, 0.2657], ["H", "2i", 0.0077, 0.3208, 0.7324], ["H", "2i", 0.0057, 0.3427, 0.9799], ["H", "2i", 0.2938, 0.2076, 0.305], ["H", "2i", 0.3282, 0.8314, 0.3653], ["H", "2i", 0.3637, 0.9123, 0.2369], ["H", "2i", 0.2459, 0.0767, 0.9689], ["H", "2i", 0.4107, 0.468, 0.6968], ["H", "2i", 0.4973, 0.4686, 0.5619], ["O", "2i", 0.3185, 0.4986, 0.0646], ["O", "2i", 0.2946, 0.929, 0.702], ["O", "2i", 0.4617, 0.6099, 0.1807], ["N", "2i", 0.1571, 0.298, 0.4441], ["N", "2i", 0.334, 0.6167, 0.124], ["S", "2i", 0.2904, 0.8636, 0.5383], ["Br", "2i", 0.2537, 0.7277, 0.8572]], "relaxed_in": "r²SCAN+rVV10", "starting_structure": "a measured one from the Crystallography Open Database"}, "ground_state": {"method": "r²SCAN+rVV10", "program": "our DFT code", "energy_above_hull_meV_per_atom": 381, "magnetic_order": "none"}, "notes_on_the_results": {"notes": ["The remaining notes are on the crystal's structure and ground state.", "The crystal's relaxation moved far from the starting structure.", "Its volume ends 6% smaller than in the measured structure from which it began. The calculation leaves out thermal and zero-point expansion."]}, "run_times": {"this_property": ["Our DFT code, r²SCAN+rVV10 single point with density of states (62 atoms, 60 k-points, 320-point k-mesh for the density of states): 2.6 min on 16 vCPUs (AMD EPYC)."]}}